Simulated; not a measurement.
{"material": "monolayer WSi₂N₄ on Nb₂CS₂", "family": "contacts to monolayer semiconductors", "design": {"channel": "WSi2N4", "contact": "Nb2CS2", "face": null}, "system": "monolayer WSi₂N₄ on Nb₂CS₂", "channel": "WSi₂N₄", "contact": "Nb₂CS₂", "contact_structure": "sulfur-ended MXene", "contact_face": "(0001)", "method": "One unstrained sheet on a slab of the contact, relaxed in r²SCAN+rVV10 by our DFT code, with 0.1 eV of Gaussian smearing, from a structure that the learned potential PET-MAD had chosen and relaxed. The free sheet's HSE06 band edges, with spin–orbit shifts from r²SCAN in VASP, are placed by the electrostatic potential at the sheet's innermost atoms. The values are the cells' weighted mean.", "check_against_measurements": {"summary": "Against published spectra of 18 monolayers on clean conductors (such as those of Bruix et al.), hole barriers were 0.20 eV off (root mean square, and 0.64 at worst), and the change from one channel to another 0.13 eV off, while three monolayer transistors' electron barriers (Xing et al. and Liu et al.) were 0.16 to 0.63 eV under the calculated ones. The change from one contact to another is much less sure: in those spectra it was 0.23 eV off, no better than predicting no change (0.20), and in devices, mostly of thicker flakes that were calculated as one sheet, it was 0.34 eV off against 0.42, a gain that rests on one laboratory's series, with only 5 of 14 large calculated changes measured at half their size or more. One more measured contact gave no result, as its relaxation didn't settle. A later comparison, with one spectrum each of MoSSe, WSSe, PtTe₂, phosphorene, arsenene and PbI₂ (such as that of Sakano et al.), was worse: their hole barriers were 0.38 eV off (0.73 for phosphorene), and a change of channel 0.41 eV, against 0.73 for predicting none. Beyond those, only the dichalcogenides of Mo and W, PtSe₂, InSe and GaSe were compared. The other properties, the metallic compounds and most of the other contacts weren't.", "properties": {"electron barrier": {"bar": "missed, with an error of 0.23 eV in a change of contact in spectra, against 0.20 for predicting no change, though it met the bar in devices and, over all the spectra, for a change of channel", "least_change_taken_as_resolved": "0.45 eV"}, "hole barrier": {"bar": "missed, with an error of 0.23 eV in a change of contact in spectra, against 0.20 for predicting no change, though it met the bar in devices and, over all the spectra, for a change of channel", "least_change_taken_as_resolved": "0.45 eV"}}, "failed": {"a barrier's change between two contacts, against spectra": "an error in a change of 0.23 eV, against a bar of 0.40 and 0.20 for predicting no change, though it beat that against devices"}}, "limits": "This is an ideal, clean and static contact to an undoped sheet, unlike a metal that is evaporated straight onto one. The free sheet's edges are moved rigidly, which leaves out the contact's screening of the gap and the mixing of their states. Barriers read from transistors can be far lower. Only pure Fe, Co and Ni have spin, and no charge density wave is looked for, though a contact's free top layer can relax into one. The sheet can shift one thin slab's work function by up to about 0.3 eV.", "definitions": "The electron barrier is the sheet's conduction edge less the Fermi level, and the hole barrier the Fermi level less its valence edge. The spacing is between the two facing planes of atoms. The work of separation parts the two without letting either relax.", "free_sheet": {"structure": "MoSi₂N₄ type (α₁)", "lattice_A": [2.892, 2.892], "ionisation_energy_eV": 5.548, "electron_affinity_eV": 2.854}, "values": {"electron_barrier_eV": 2.338, "hole_barrier_eV": 0.356, "work_function_of_slab_underside_eV": 5.777, "vacuum_level_change_on_adding_sheet_eV": -0.589, "rigid_work_of_separation_J_per_m2": 0.335, "spacing_between_outer_planes_A": 3.258}, "cells": [{"contact_thickness": "2 layers", "contact_strains": [0.0, 0.0], "area_A2": 65.18, "weight": 1, "values": {"electron_barrier_eV": 2.338, "hole_barrier_eV": 0.356, "work_function_of_slab_underside_eV": 5.777, "vacuum_level_change_on_adding_sheet_eV": -0.589, "rigid_work_of_separation_J_per_m2": 0.335, "spacing_between_outer_planes_A": 3.258}, "largest_force_eV_per_A": 0.002, "structure_from_learned_potential": {"cell_A": [[8.676, 0.0, 0.0], [-4.338, 7.513, 0.0], [0.0, 0.0, 38.838]], "symbols": ["W", "N", "Si", "N", "N", "Si", "N", "W", "N", "Si", "N", "N", "Si", "N", "W", "N", "Si", "N", "N", "Si", "N", "W", "N", "Si", "N", "N", "Si", "N", "W", "N", "Si", "N", "N", "Si", "N", "W", "N", "Si", "N", "N", "Si", "N", "W", "N", "Si", "N", "N", "Si", "N", "W", "N", "Si", "N", "N", "Si", "N", "W", "N", "Si", "N", "N", "Si", "N", "S", "S", "S", "S", "S", "S", "S", "Nb", "Nb", "Nb", "Nb", "Nb", "Nb", "Nb", "C", "C", "C", "C", "C", "C", "C", "Nb", "Nb", "Nb", "Nb", "Nb", "Nb", "Nb", "S", "S", "S", "S", "S", "S", "S", "S", "S", "S", "S", "S", "S", "S", "Nb", "Nb", "Nb", "Nb", "Nb", "Nb", "Nb", "C", "C", "C", "C", "C", "C", "C", "Nb", "Nb", "Nb", "Nb", "Nb", "Nb", "Nb", "S", "S", "S", "S", "S", "S", "S"], "positions_A": [[0.588, 3.222, 28.334], [0.588, 4.891, 29.604], [0.587, 4.888, 31.329], [2.034, 4.053, 31.838], [0.589, 4.892, 27.066], [0.59, 4.894, 25.33], [2.036, 4.061, 24.839], [-0.858, 5.727, 28.334], [-0.859, 7.396, 29.605], [-0.859, 7.392, 31.33], [0.587, 6.558, 31.838], [-0.858, 7.398, 27.069], [-0.858, 7.402, 25.335], [0.585, 6.566, 24.848], [-2.304, 8.232, 28.333], [-2.304, 9.9, 29.604], [-2.305, 9.896, 31.329], [-0.859, 9.062, 31.838], [-2.304, 9.902, 27.066], [-2.302, 9.905, 25.33], [-0.852, 9.074, 24.849], [3.481, 3.223, 28.334], [3.48, 4.891, 29.604], [3.479, 4.888, 31.329], [4.925, 4.053, 31.838], [3.481, 4.892, 27.064], [3.484, 4.892, 25.326], [4.933, 4.059, 24.841], [2.035, 5.726, 28.334], [2.034, 7.396, 29.605], [2.033, 7.392, 31.33], [3.479, 6.558, 31.838], [2.034, 7.396, 27.069], [2.035, 7.395, 25.335], [3.479, 6.562, 24.84], [0.588, 8.231, 28.335], [0.588, 9.901, 29.605], [0.587, 9.896, 31.33], [2.033, 9.062, 31.838], [0.59, 9.902, 27.07], [0.595, 9.904, 25.336], [2.039, 9.064, 24.85], [6.373, 3.224, 28.334], [6.371, 4.892, 29.604], [6.371, 4.888, 31.329], [7.817, 4.053, 31.838], [6.374, 4.894, 27.064], [6.376, 4.897, 25.326], [7.821, 4.059, 24.839], [4.926, 5.727, 28.331], [4.925, 7.396, 29.604], [4.925, 7.392, 31.329], [6.371, 6.558, 31.838], [4.925, 7.398, 27.064], [4.926, 7.4, 25.326], [6.374, 6.569, 24.84], [3.48, 8.231, 28.333], [3.48, 9.9, 29.604], [3.479, 9.896, 31.329], [4.925, 9.062, 31.838], [3.481, 9.902, 27.067], [3.484, 9.904, 25.33], [4.929, 9.07, 24.84], [0.004, 0.0, 21.547], [3.094, 1.066, 21.544], [0.618, 3.218, 21.548], [-1.862, 5.36, 21.547], [6.193, 2.151, 21.544], [3.712, 4.295, 21.547], [1.244, 6.438, 21.544], [4.958, 5.724, 19.923], [-0.619, 6.795, 19.924], [1.24, 1.43, 19.922], [-1.239, 3.577, 19.922], [6.819, 0.358, 19.924], [4.336, 2.504, 19.924], [1.86, 4.65, 19.922], [-2.48, 7.156, 18.743], [4.956, 0.716, 18.744], [2.477, 2.863, 18.742], [-0.002, 5.01, 18.742], [-0.621, 1.79, 18.742], [5.575, 3.936, 18.742], [3.097, 6.084, 18.742], [-0.002, -0.0, 17.56], [3.097, 1.073, 17.56], [0.618, 3.22, 17.558], [-1.861, 5.366, 17.56], [6.194, 2.147, 17.56], [3.716, 4.293, 17.56], [1.238, 6.44, 17.56], [4.958, 5.724, 15.939], [-0.62, 6.798, 15.939], [1.239, 1.431, 15.939], [-1.239, 3.578, 15.939], [6.816, 0.358, 15.939], [4.338, 2.504, 15.939], [1.859, 4.651, 15.939], [0.0, 0.0, 12.617], [3.098, 1.073, 12.617], [0.62, 3.22, 12.617], [-1.859, 5.367, 12.617], [6.197, 2.147, 12.617], [3.718, 4.293, 12.617], [1.239, 6.44, 12.617], [4.958, 5.724, 10.996], [-0.62, 6.798, 10.996], [1.239, 1.431, 10.996], [-1.239, 3.578, 10.996], [6.816, 0.358, 10.996], [4.338, 2.504, 10.996], [1.859, 4.651, 10.996], [-2.479, 7.156, 9.806], [4.958, 0.716, 9.806], [2.479, 2.862, 9.806], [0.0, 5.009, 9.806], [-0.62, 1.789, 9.806], [5.577, 3.936, 9.806], [3.098, 6.082, 9.806], [0.0, 0.0, 8.624], [3.098, 1.073, 8.624], [0.62, 3.22, 8.624], [-1.859, 5.367, 8.624], [6.197, 2.147, 8.624], [3.718, 4.293, 8.624], [1.239, 6.44, 8.624], [4.958, 5.724, 7.0], [-0.62, 6.798, 7.0], [1.239, 1.431, 7.0], [-1.239, 3.578, 7.0], [6.816, 0.358, 7.0], [4.338, 2.504, 7.0], [1.859, 4.651, 7.0]]}, "structure_after_dft": {"cell_A": [[8.676, 0.0, 0.0], [-4.338, 7.513, 0.0], [0.0, 0.0, 38.838]], "symbols": ["W", "N", "Si", "N", "N", "Si", "N", "W", "N", "Si", "N", "N", "Si", "N", "W", "N", "Si", "N", "N", "Si", "N", "W", "N", "Si", "N", "N", "Si", "N", "W", "N", "Si", "N", "N", "Si", "N", "W", "N", "Si", "N", "N", "Si", "N", "W", "N", "Si", "N", "N", "Si", "N", "W", "N", "Si", "N", "N", "Si", "N", "W", "N", "Si", "N", "N", "Si", "N", "S", "S", "S", "S", "S", "S", "S", "Nb", "Nb", "Nb", "Nb", "Nb", "Nb", "Nb", "C", "C", "C", "C", "C", "C", "C", "Nb", "Nb", "Nb", "Nb", "Nb", "Nb", "Nb", "S", "S", "S", "S", "S", "S", "S", "S", "S", "S", "S", "S", "S", "S", "Nb", "Nb", "Nb", "Nb", "Nb", "Nb", "Nb", "C", "C", "C", "C", "C", "C", "C", "Nb", "Nb", "Nb", "Nb", "Nb", "Nb", "Nb", "S", "S", "S", "S", "S", "S", "S"], "positions_A": [[0.581, 3.213, 28.234], [0.581, 4.882, 29.484], [0.581, 4.882, 31.218], [2.027, 4.048, 31.712], [0.581, 4.881, 26.985], [0.58, 4.882, 25.247], [2.026, 4.048, 24.759], [-0.865, 5.717, 28.234], [-0.866, 7.387, 29.485], [-0.865, 7.387, 31.219], [0.581, 6.552, 31.712], [-0.866, 7.387, 26.987], [-0.867, 7.389, 25.251], [0.577, 6.552, 24.769], [-2.312, 8.222, 28.234], [-2.311, 9.891, 29.484], [-2.311, 9.891, 31.218], [-0.865, 9.056, 31.712], [-2.312, 9.892, 26.985], [-2.311, 9.892, 25.248], [-0.863, 9.059, 24.77], [3.473, 3.213, 28.234], [3.473, 4.882, 29.484], [3.473, 4.882, 31.218], [4.919, 4.048, 31.712], [3.473, 4.881, 26.983], [3.473, 4.881, 25.245], [4.922, 4.046, 24.761], [2.027, 5.716, 28.234], [2.027, 7.386, 29.485], [2.027, 7.386, 31.219], [3.473, 6.552, 31.712], [2.027, 7.385, 26.987], [2.026, 7.384, 25.251], [3.47, 6.55, 24.761], [0.581, 8.221, 28.235], [0.581, 9.892, 29.485], [0.581, 9.891, 31.219], [2.027, 9.056, 31.712], [0.582, 9.892, 26.987], [0.583, 9.892, 25.252], [2.028, 9.053, 24.77], [6.365, 3.213, 28.234], [6.364, 4.883, 29.484], [6.364, 4.882, 31.218], [7.81, 4.047, 31.712], [6.365, 4.883, 26.983], [6.366, 4.884, 25.245], [7.81, 4.046, 24.759], [4.919, 5.717, 28.232], [4.918, 7.386, 29.484], [4.918, 7.386, 31.218], [6.364, 6.552, 31.712], [4.918, 7.387, 26.983], [4.917, 7.387, 25.245], [6.364, 6.555, 24.761], [3.472, 8.221, 28.234], [3.473, 9.891, 29.484], [3.473, 9.891, 31.218], [4.918, 9.056, 31.712], [3.474, 9.891, 26.985], [3.474, 9.891, 25.248], [4.919, 9.057, 24.759], [0.003, 0.003, 21.507], [3.095, 1.069, 21.501], [0.619, 3.22, 21.507], [-1.858, 5.363, 21.507], [6.196, 2.152, 21.502], [3.714, 4.294, 21.507], [1.244, 6.439, 21.502], [4.958, 5.724, 19.888], [-0.619, 6.796, 19.886], [1.238, 1.432, 19.884], [-1.238, 3.579, 19.883], [6.818, 0.358, 19.886], [4.337, 2.505, 19.886], [1.859, 4.649, 19.883], [-2.479, 7.155, 18.697], [4.958, 0.716, 18.698], [2.479, 2.862, 18.696], [-0.0, 5.009, 18.696], [-0.62, 1.789, 18.696], [5.576, 3.936, 18.697], [3.099, 6.083, 18.697], [0.0, 0.0, 17.505], [3.098, 1.074, 17.505], [0.62, 3.22, 17.505], [-1.859, 5.366, 17.505], [6.197, 2.147, 17.505], [3.718, 4.293, 17.505], [1.239, 6.44, 17.505], [4.958, 5.724, 15.885], [-0.62, 6.798, 15.885], [1.239, 1.431, 15.885], [-1.239, 3.578, 15.885], [6.816, 0.358, 15.885], [4.338, 2.504, 15.885], [1.859, 4.651, 15.885], [0.0, 0.0, 12.88], [3.098, 1.073, 12.88], [0.62, 3.22, 12.88], [-1.859, 5.367, 12.88], [6.197, 2.147, 12.88], [3.718, 4.293, 12.88], [1.239, 6.44, 12.88], [4.958, 5.724, 11.26], [-0.62, 6.798, 11.26], [1.239, 1.431, 11.26], [-1.239, 3.578, 11.26], [6.816, 0.358, 11.26], [4.338, 2.504, 11.26], [1.859, 4.651, 11.26], [-2.479, 7.156, 10.067], [4.958, 0.716, 10.067], [2.479, 2.862, 10.067], [0.0, 5.009, 10.067], [-0.62, 1.789, 10.067], [5.577, 3.936, 10.067], [3.098, 6.082, 10.067], [0.0, 0.0, 8.878], [3.098, 1.073, 8.878], [0.62, 3.22, 8.878], [-1.859, 5.367, 8.878], [6.197, 2.147, 8.878], [3.718, 4.293, 8.878], [1.239, 6.44, 8.878], [4.958, 5.724, 7.258], [-0.62, 6.798, 7.258], [1.239, 1.431, 7.258], [-1.239, 3.578, 7.258], [6.816, 0.358, 7.258], [4.338, 2.504, 7.258], [1.859, 4.651, 7.258]]}}], "notes_on_the_results": {"notes": ["in the slab's own method the sheet's valence edge lies at −0.02 eV from the Fermi level, so with 0.1 eV of smearing holes enter that band and hold the Fermi level there; the hole barrier uses HSE06's edge with its spin–orbit shift, which lies at −0.33 eV from that one"]}, "run_times": ["starting structure from the learned potential PET-MAD (133 atoms): 75 s on 16 vCPUs (Intel Xeon).", "r²SCAN+rVV10 relaxation in our DFT code (133 atoms): 946 s on 60 vCPUs (AMD EPYC).", "r²SCAN+rVV10 single point in our DFT code (133 atoms): 317 s on 60 vCPUs (AMD EPYC).", "r²SCAN+rVV10 single points on the whole and its two parts in our DFT code (133 atoms): 185 s on 60 vCPUs (Intel Xeon)."]}